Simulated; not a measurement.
{"formula": "Li3SmSb2", "space_group": "P-3m1", "property": "electric field gradients and quadrupole couplings", "method": {"name": "r²SCAN", "program": "our DFT code", "known_error": "In our tests on 74 crystals, 83 quadrupole couplings of various elements lay typically 10% from the measured ones, and within 25% four times in five, though small ones can be far off."}, "notes": ["The gradients are for atoms at rest. Vzz is the tensor's principal value of largest size. A coupling is the size of eQVzz/h, for the isotope's tabulated quadrupole moment Q (Stone, IAEA, INDC(NDS)-0833, 2021). A site's number counts its element's sites in the structure's order.", "Spin–orbit coupling is left out, which can move the gradients at and beside Sb. In our tests it moved some heavy elements' by next to nothing, and Bi's in Bi₂Se₃ by over half.", "In our tests on five metals of lanthanides with 4f in the core, each relaxed in both codes, our DFT code's and VASP's gradients at atoms other than the lanthanide and Pt differed by up to a quarter, and small ones and their asymmetries by more.", "Any hyperfine field from the 4f moments of Sm is left out.", "The remaining notes are on the crystal's structure and ground state.", "Sm is calculated as trivalent, with its 4f electrons held in the core, so their moment and levels are left out. Its PAW file is pslibrary's, regenerated with an added f projector that was set by agreement with VASP.", "The ground state's values with spin–orbit coupling are our DFT code's without it, plus the changes that VASP finds in r²SCAN, since our DFT code can't add it with our PAW files that hold 4f electrons in the core."], "caution": "Some of these results are doubtful; see the notes after them.", "values": {"sites": {"Li1": {"Vzz_1e21_V_per_m2": -0.02}, "Li2": {"Vzz_1e21_V_per_m2": 0.02}, "Sm": {"Vzz_1e21_V_per_m2": null}, "Sb": {"Vzz_1e21_V_per_m2": 0.91, "asymmetry": 0.0, "Vzz_axis": "along c (towards a neighbouring Li)", "isotope": "121Sb", "quadrupole_coupling_size_MHz": 12.0, "highest_NQR_line_MHz": 3.59}}}, "structure": {"cell": {"a": 4.567, "c": 7.279}, "sites": [["Li", "1a", 0, 0, 0], ["Li", "2d", "1/3", "2/3", 0.1463], ["Sm", "1b", 0, 0, 0.5], ["Sb", "2d", "1/3", "2/3", 0.7526]], "relaxed_in": "r²SCAN", "starting_structure": "a calculated one from the Materials Project"}, "ground_state": {"method": "r²SCAN", "program": "our DFT code", "energy_above_hull_meV_per_atom": 0, "magnetic_order_without_4f_moments": "none"}, "notes_on_the_results": {"notes": ["In 10²¹ V/m², Vzz comes out as −2.43 (asymmetry 0.00) at Sm. That isn't given as a value, since the 4f electrons are frozen as a round shell, which leaves out their own gradient.", "By Löwdin's projections, Sb's p orbital along the axis of Vzz holds 1.48 electrons, and the two across it 1.48 each on average. These counts move charge from anions to cations, so they compare only between sites with like neighbours, and to about 0.03 electron. In our tests an imbalance of under 0.2 electron followed the gradient poorly.", "At Li1 and Li2, a coarser mesh of k-points may change the gradient by up to a quarter, or by 0.04 × 10²¹ V/m² where it is small.", "At Li1 the asymmetry comes out as 0.00, and 7Li's coupling and highest NQR line as 0.022 and 0.011 MHz. Only Vzz is given as a value, and it shows only that the gradient is near zero, since in a metal so small a one may be mostly the k-mesh's noise.", "At Li2 the asymmetry comes out as 0.00, and 7Li's coupling and highest NQR line as 0.016 and 0.008 MHz. Only Vzz is given as a value, and it shows only that the gradient is near zero, since in a metal so small a one may be mostly the k-mesh's noise.", "The remaining notes are on the crystal's structure and ground state.", "The ground state's bands, in r²SCAN, touch or overlap only slightly, and that functional can close a real gap."]}, "run_times": {"this_property": ["Our DFT code, r²SCAN single point with electric field gradients (6 atoms, 3,564 k-points): 9 s on 16 vCPUs (AMD EPYC).", "Our DFT code, r²SCAN single point with electric field gradients (6 atoms, 1,728 k-points): 14 s on 4 vCPUs (AMD EPYC).", "Our DFT code, r²SCAN single point (6 atoms, 847 k-points): 9 s on 4 vCPUs (AMD EPYC).", "Together these used 3.9 vCPU-minutes."]}}